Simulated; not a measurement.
{"formula": "AgCd2GaS4", "space_group": "I-42m", "property": "doping limits", "method": {"name": "r²SCAN supercells of the charged native defects, at one k-point, corrected for their size, and set against HSE06's band edges", "program": "VASP 6.6.1, with our DFT code for the band edges and the permittivity, and pydefect 0.10.1 for the correction", "known_error": "Where two crystals' limits differed by 0.75 eV or more, the one with the lower value had reached the higher measured carrier density in 26 of 26 p-type pairs, mostly against three oxides, and 36 of 47 n-type ones, and in wide gaps the limits can be too hopeful by 0.7 eV or more."}, "notes": ["The limits are from vacancies of Ag, Cd, Ga and S; interstitial Ag, Cd, Ga and S; the antisites S on Ag, S on Cd, S on Ga, Ag on S, Cd on S, Cd on Ag, Ga on S, Ga on Ag, Ga on Cd, Ag on Cd, Ag on Ga and Cd on Ga. Net charges are in brackets, with any spin. With its electrons paired, each is taken at its usual charges, or, if it has none, at growing charges of both signs, up to one that is too great for it, and beyond 4 only as far as its ions' full charges lead. Unpaired electrons are tried where one of those states has a level for them. A listed state needn't be the defect's stable one anywhere in the gap, and at a high charge may include carriers that the host traps beside it. The supercell has 48 atoms, and its images lie 10.7 Å apart. There, at one mean-value k-point, away from Γ, VASP relaxed 80 defect structures with PBEsol, and then, with r²SCAN, each defect's best at each charge that it held. A relaxation stops, often at its first step in the second functional, once it is predicted to gain under 4 meV more in the first or 8 meV in the second, and that gain is counted. One that runs out of steps may have up to 50 meV left. The size correction (after Kumagai and Oba) uses a static permittivity of 9.0 to 9.2 by axis.", "A limit is the Fermi level at which the first of these native defects costs nothing, and says nothing of whether a dopant dissolves or is shallow.", "The remaining notes are on the crystal's structure and ground state.", "r²SCAN puts Cu's and Ag's filled d levels too high, so such a compound's gap is typically 0.6 to 1.1 eV too narrow, and can close."], "caution": "Some of these results are doubtful; see the notes after them.", "structure": {"cell": {"a": 5.829, "c": 11.036}, "sites": [["Ag", "2a", 0, 0, 0], ["Cd", "4d", 0, 0.5, 0.25], ["Ga", "2b", 0, 0, 0.5], ["S", "8i", 0.2292, 0.2292, 0.3834]], "relaxed_in": "r²SCAN", "starting_structure": "a calculated one from the Alexandria database"}, "values": {"host_band_gap_eV": 2.1, "p_type_limit_above_valence_band_eV": 0.61, "n_type_limit_below_conduction_band_eV": 0.21, "growth_for_these_limits": "the best for each doping"}, "ground_state": {"method": "r²SCAN", "program": "our DFT code", "energy_above_hull_meV_per_atom": 1, "magnetic_order": "none"}, "notes_on_the_results": {"notes": ["Aligned by the mean electrostatic potential, HSE06's valence-band top lies 0.46 eV below r²SCAN's, and its conduction-band bottom 0.21 eV above r²SCAN's, whose gap is 1.43 eV with the supercell's settings. The chemical potentials are bounded by the crystal's competing phases, calculated in our DFT code with r²SCAN at 0 K. Any lower form of its own formula is ignored.", "p-type limit: 0.61 eV, counted from the valence-band top into the gap. With the Fermi level there, Cd on Ag (+) costs nothing. This is in the growth that favours p-type doping most, with chemical potentials, counted from the elements at 0 K, of −0.17 eV for Ag, −1.58 eV for Cd, −2.29 eV for Ga and −0.04 eV for S, in equilibrium with solid CdS from the Materials Project, solid AgGaS₂ from the Materials Project, solid AgS₂ (structure by analogy) and solid Ag₂S from the Materials Project. The limit depends on how stable solid AgS₂ really is, for which only a predicted structure was used.", "In that growth, with the Fermi level at the valence-band top, the formation energies, in the order in which the donors would pin it, are −0.61 eV for Cd on Ag (+), −0.48 eV for Ga on Cd (+), −0.16 eV for Ga on Ag (2+), 0.19 eV for interstitial Ag (+), 0.61 eV for interstitial Cd (2+), 1.02 eV for interstitial Ga (3+), 0.82 eV for the S vacancy (2+), 1.71 eV for Ag on S (3+), 1.98 eV for S on Ga (3+), 1.47 eV for S on Cd (2+), 2.06 eV for S on Ga (2+, spin 1/2), 2.09 eV for Ag on S (2+, spin 1/2), 2.09 eV for interstitial Ga (2+, spin 1/2), 3.14 eV for Ga on S (3+), 1.14 eV for S on Ag (+), 2.43 eV for Cd on S (2+), 1.46 eV for Ga on Ag (+, spin 1/2), 1.57 eV for S on Cd (+, spin 1/2), 1.80 eV for S on Ga (+), 1.95 eV for Ag on S (+), 3.91 eV for Ga on S (2+, spin 1/2), 2.40 eV for interstitial Cd (+, spin 1/2), 2.88 eV for interstitial Ga (+), 3.63 eV for Cd on S (+, spin 1/2) and 4.56 eV for Ga on S (+). Where a defect costs more at a greater charge, by these energies it never takes that charge with the Fermi level in the gap. For Cd on S (4+) there is only a rough estimate from PBEsol, by which it would pin the Fermi level later. Cd on Ag (+) has 4 S at 2.56 Å, where Ag had 4 S at 2.58 Å.", "n-type limit: 0.21 eV, counted from the conduction-band bottom into the gap. With the Fermi level there, the Ag vacancy (−) and Ag on Cd (−) cost nothing. By HSE06's edges that is too near the edge to tell whether n-type doping is hindered. This is in the growth that favours n-type doping most, with chemical potentials, counted from the elements at 0 K, of 0.00 eV for Ag, −0.92 eV for Cd, −1.13 eV for Ga and −0.70 eV for S, in equilibrium with elemental Ag, solid CdS from the Materials Project and solid AgGaS₂ from the Materials Project.", "In that growth, with the Fermi level at the conduction-band bottom, the formation energies, in the order in which the acceptors would pin it, are −0.21 eV for the Ag vacancy (−), −0.21 eV for Ag on Cd (−), 0.13 eV for Cd on Ga (−), 0.27 eV for the Cd vacancy (2−), 0.86 eV for Ag on Ga (2−), 1.92 eV for the Ga vacancy (3−), 2.28 eV for the Ga vacancy (2−, spin 1/2), 2.42 eV for the S vacancy (2−), 2.48 eV for interstitial S (2−), 1.36 eV for the Cd vacancy (−, spin 1/2), 1.41 eV for Ag on Ga (−, spin 1/2), 5.02 eV for Ag on S (3−), 1.93 eV for Ga on Cd (−), 4.13 eV for Ag on S (2−, spin 1/2), 6.22 eV for Ga on S (3−), 2.16 eV for the S vacancy (−, spin 1/2), 6.73 eV for Cd on S (3−, spin 1/2), 4.59 eV for Ga on S (2−, spin 1/2), 4.91 eV for Cd on S (2−), 2.90 eV for interstitial S (−, spin 1/2), 2.99 eV for Ag on S (−), 3.95 eV for Ga on S (−) and 4.14 eV for Cd on S (−, spin 1/2). Where a defect costs more at a greater charge, by these energies it never takes that charge with the Fermi level in the gap. For Cd on S (4−) there is only a rough estimate from PBEsol, by which it would pin the Fermi level later. Around the Ag vacancy (−), its 4 nearest S (at first 2.58 Å away) move about 0.05 Å inwards.", "S on Ag (3+), S on Ag (2+), S on Cd (4+), S on Cd (3+), Ga on S (5+) and Ga on S (4+) are left out, since each doesn't hold that charge here, and takes electrons from the valence band or from distant atoms. Whether a defect holds a charge was tested only in PBEsol or r²SCAN, so a state that is left out might be held with the Fermi level between r²SCAN's band edge and HSE06's. A hole or an electron in a wide orbital that is made of a band's own states is taken to move with that band's edge from r²SCAN to HSE06. The formation energies above include that change, which is 0.46 eV for S on Ga (2+, spin 1/2), 0.21 eV for Ag on S (2−, spin 1/2), 0.21 eV for Cd on S (3−, spin 1/2) and 0.41 eV for Ga on S (3−).", "Another form of this crystal is 2 meV per atom lower, so this one may be unstable to a distortion that this supercell can't hold."]}, "run_times": {"this_property": ["Our DFT code, r²SCAN single point (8 atoms, 75 k-points): 6 s on 4 vCPUs (AMD EPYC).", "Our DFT code, HSE06 single point with band energies (8 atoms, 75 k-points, bands at 2 k-points): 48 s on 16 vCPUs (AMD EPYC).", "Our DFT code, r²SCAN single point with band energies (8 atoms, 5×5×5 k-mesh, bands at 4 k-points): 8 s on 4 vCPUs (AMD EPYC).", "Our DFT code, r²SCAN DFPT Γ-point phonons, permittivity and Born charges with their ground state (8 atoms, 147 k-points, further k-points of its own for the field's response): 43 s on 16 vCPUs (AMD EPYC).", "pydefect, finite-size charge corrections, 130 runs: 2 to 3 s each on 4 vCPUs (AMD EPYC), summing to 4.6 min.", "Its runs, timed or not, include those on the perfect crystal, and any on an element, but not those behind its hull of competing phases."]}}